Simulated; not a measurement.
{"material": "Nb5Si3", "space_group": "I4/mcm (140)", "method": "Plane-wave PAW DFT in our DFT code, on a perfect, fully ordered crystal, which may really be disordered, or stable only at another pressure or temperature. The main method, r²SCAN, relaxed it at 0 K within its space group, and searched its primitive cell for a lower electronic or magnetic state. Its Fermi surface is in r²SCAN, PBEsol, LAK (the meta-GGA of Lebeda, Aschebrock and Kümmel), HSE06 and r²SCAN with spin–orbit coupling, all from that structure and any moments, with no further search. Spin–orbit coupling is left out unless it's named. The interpolated bands were cut into sheets at a row of energies, for a thermal mean at 295 K, and Chambers's formula was summed over the electrons' semiclassical orbits on them, without magnetic breakdown. Except in any section on phonons, the scattering isn't calculated. Every state is assumed to have either the same mean free path λ or the same relaxation time, whose size then cancels from the weak-field Hall coefficient. In r²SCAN, PBEsol, LAK, HSE06 and r²SCAN with spin–orbit coupling the sheets are the program's coarser ones, since the run with the usual ones failed. The Hall tensors for assumed scattering in r²SCAN, PBEsol, LAK, HSE06 and r²SCAN with spin–orbit coupling, at 295 K, and any bands' parts of them, come instead from further runs, in which our own code summed the weak-field limit of Chambers's formula over the sheets' triangles, with no orbits. Those sheets were cut at the usual accuracy, though in r²SCAN, PBEsol, LAK, HSE06 and r²SCAN with spin–orbit coupling without the program's optional refinement.", "definitions": "The Hall tensor R is that of E = (R B) × J, and is negative for electrons. Its mean is a third of its trace. The Hall density is 1/|eR|, from that mean, and counts the carriers only for a single round pocket. ρλ is the resistivity times an equal path, and its mean is that of the mean conductivity. The Hall mobility is the size of the mean R over the mean resistivity, so in an anisotropic metal it mixes directions. It's left out where the anisotropy is extreme, or puts it above the mobility for every choice of axes. The ballistic conductance is per area of the named plane. x lies along a, y in the plane of a and b, and z at right angles to both.", "tests": "Our tests, as shares of a Hall tensor's largest component (or of 0.5e-10 m³/C, if that is more), for assumed scattering: in the main method, finer meshes and sheets moved about 4,000 metals' tensors at 0 K by a median 0.3%, about one in 100 by over 10%, and the worst by 56%. Our own sum over the triangles stands in for the orbits where the usual sheets failed, where ρλ differs over tenfold between directions, or where the tensors at 0 and 295 K lie very far apart. In PBEsol, VASP with BoltzTraP2 repeated 131 cells of up to 8 atoms within a median 2.5% for equal paths and 5% for equal times, though a tenth were over about 20% off, and the worst 73%. The finer settings moved the mean transverse magnetoresistance at 100 T nm by a median 0.3% of itself and up to 20%, where it's over 0.001%. HSE06's k-mesh is twice as coarse as the others', and neither it nor the phonons' meshes were tested.", "lab_check": "Our Hall coefficients missed their lab check, which was fixed beforehand for equal paths. In 15 nonmagnetic compounds at room temperature, two of them silicides and none an aluminide, the main method's differed from the measured ones by a median 59%, with one sign wrong, and 5 of 14 elements' signs were wrong too. For equal times the compounds' differed by 57%, with no sign wrong. With the phonons' own scattering they differed by 39%, with no sign wrong, in the 14 that gave a value. Most of the measurements are of films or were read off figures, and three doubtful ones were left out. Other studies of three of our worst misses, which we looked for only afterwards, differ from those used by up to tenfold and lie nearer to ours, so these figures may overstate our errors up to twofold.", "series": ["The Nb–Si system: Hall coefficients", "Crystals in I4/mcm with 2+4 Si and 2+8 X in the primitive cell: Hall coefficients", "Crystals in I4/mcm with 2+8 Nb and 2+4 X in the primitive cell: Hall coefficients"], "doubts": ["Some of these results are doubtful; see the notes after them."], "with_the_phonons'_scattering": "Its phonons weren't calculated, so its stability is unchecked too.", "Hall_coefficient_at_295_K_for_assumed_scattering_1e-10_m3_C": {"r²SCAN": {"equal_mean_free_paths": {"field along a": -4.58, "field along c": -5.9, "mean": -5.02}, "equal_relaxation_times": {"field along a": -5.2, "field along c": -8.36, "mean": -6.26}}, "PBEsol": {"equal_mean_free_paths": {"field along a": -4.4, "field along c": -5.29, "mean": -4.69}, "equal_relaxation_times": {"field along a": -5.0, "field along c": -8.23, "mean": -6.08}}, "LAK": {"equal_mean_free_paths": {"field along a": -4.62, "field along c": -6.25, "mean": -5.17}, "equal_relaxation_times": {"field along a": -5.13, "field along c": -8.15, "mean": -6.14}}, "HSE06": {"equal_mean_free_paths": {"field along a": -4.53, "field along c": -6.53, "mean": -5.2}, "equal_relaxation_times": {"field along a": -5.18, "field along c": -8.43, "mean": -6.26}}, "r²SCAN with spin–orbit coupling": {"equal_mean_free_paths": {"field along a": -4.51, "field along c": -5.95, "mean": -4.99}, "equal_relaxation_times": {"field along a": -5.32, "field along c": -8.31, "mean": -6.32}}}, "its_mean_for_equal_paths": {"sign": "All 5 methods with a value have it negative, though they share that assumption.", "range_across_methods_1e-10_m3_C": 0.51, "as_percent_of_their_mean_size": 10.0}, "from_that_mean": {"r²SCAN": {"sign": "as of electrons", "Hall_density_1e22_per_cm3": 1.24, "Hall_density_per_atom": 0.2, "Hall_mobility_for_each_nm_of_path_cm2_V_s": 2.82}, "PBEsol": {"sign": "as of electrons", "Hall_density_1e22_per_cm3": 1.33, "Hall_density_per_atom": 0.214, "Hall_mobility_for_each_nm_of_path_cm2_V_s": 2.63}, "LAK": {"sign": "as of electrons", "Hall_density_1e22_per_cm3": 1.21, "Hall_density_per_atom": 0.195, "Hall_mobility_for_each_nm_of_path_cm2_V_s": 2.91}, "HSE06": {"sign": "as of electrons", "Hall_density_1e22_per_cm3": 1.2, "Hall_density_per_atom": 0.193, "Hall_mobility_for_each_nm_of_path_cm2_V_s": 2.95}, "r²SCAN with spin–orbit coupling": {"sign": "as of electrons", "Hall_density_1e22_per_cm3": 1.25, "Hall_density_per_atom": 0.202, "Hall_mobility_for_each_nm_of_path_cm2_V_s": 2.75}}, "by_band_in_r²SCAN_for_equal_paths": {"about": "The bands near the Fermi level, upwards in energy, but for those with next to no part. Two that a screw axis sticks together on a face of the zone count as one.", "bands": [{"percent_of_the_conductivity": 0.3, "part_of_the_mean_Hall_coefficient_1e-10_m3_C": 0.229}, {"percent_of_the_conductivity": 51.7, "part_of_the_mean_Hall_coefficient_1e-10_m3_C": 2.04}, {"percent_of_the_conductivity": 33.0, "part_of_the_mean_Hall_coefficient_1e-10_m3_C": -4.12}, {"percent_of_the_conductivity": 9.7, "part_of_the_mean_Hall_coefficient_1e-10_m3_C": -1.91}, {"percent_of_the_conductivity": 4.8, "part_of_the_mean_Hall_coefficient_1e-10_m3_C": -1.05}, {"percent_of_the_conductivity": 0.4, "part_of_the_mean_Hall_coefficient_1e-10_m3_C": -0.185}, {"percent_of_the_conductivity": 0.1, "part_of_the_mean_Hall_coefficient_1e-10_m3_C": -0.027}]}, "magnetoresistance": {"about": "The rise of the resistivity in a field, in % and to no finer than 0.001, for equal paths. It depends only on the field times the path. A mean is over fields and currents along x, y and z. These values have no lab check.", "transverse_mean": {"r²SCAN": {"100 T nm": 3.6, "1000 T nm": 69.0}, "PBEsol": {"100 T nm": 3.8, "1000 T nm": 71.0}, "LAK": {"100 T nm": 3.6, "1000 T nm": 68.0}, "HSE06": {"100 T nm": 3.4, "1000 T nm": 66.0}, "r²SCAN with spin–orbit coupling": {"100 T nm": 3.3, "1000 T nm": 68.0}}, "longitudinal_mean": {"r²SCAN": {"100 T nm": 1.9, "1000 T nm": 28.0}, "PBEsol": {"100 T nm": 2.0, "1000 T nm": 28.0}, "LAK": {"100 T nm": 1.9, "1000 T nm": 28.0}, "HSE06": {"100 T nm": 1.8, "1000 T nm": 27.0}, "r²SCAN with spin–orbit coupling": {"100 T nm": 1.7, "1000 T nm": 27.0}}, "in_r²SCAN_at_100_T_nm": {"field along x": {"current along x": 1.9, "current along y": 3.1, "current along z": 5.3}, "field along y": {"current along x": 3.1, "current along y": 1.9, "current along z": 5.3}, "field along z": {"current along x": 2.5, "current along y": 2.5, "current along z": 1.9}}}, "Fermi_surface": {"r²SCAN": {"rho_lambda_1e-16_ohm_m2": {"along a": 18.4, "along c": 16.6, "mean": 17.8}, "mean_speed_1e5_m_s": 4.99, "ballistic_conductance_1e15_S_m2": {"(001)": 0.434, "(100)": 0.409, "(110)": 0.415, "(101)": 0.418, "(111)": 0.418}}, "PBEsol": {"rho_lambda_1e-16_ohm_m2": {"along a": 18.7, "along c": 16.4, "mean": 17.9}, "mean_speed_1e5_m_s": 4.64, "ballistic_conductance_1e15_S_m2": {"(001)": 0.435, "(100)": 0.403, "(110)": 0.408, "(101)": 0.415, "(111)": 0.416}}, "LAK": {"rho_lambda_1e-16_ohm_m2": {"along a": 18.2, "along c": 16.9, "mean": 17.8}, "mean_speed_1e5_m_s": 5.12, "ballistic_conductance_1e15_S_m2": {"(001)": 0.431, "(100)": 0.412, "(110)": 0.419, "(101)": 0.42, "(111)": 0.42}}, "HSE06": {"rho_lambda_1e-16_ohm_m2": {"along a": 18.1, "along c": 16.8, "mean": 17.6}, "mean_speed_1e5_m_s": 5.81, "ballistic_conductance_1e15_S_m2": {"(001)": 0.434, "(100)": 0.415, "(110)": 0.422, "(101)": 0.423, "(111)": 0.423}}, "r²SCAN with spin–orbit coupling": {"rho_lambda_1e-16_ohm_m2": {"along a": 18.6, "along c": 17.2, "mean": 18.1}, "mean_speed_1e5_m_s": 4.85, "ballistic_conductance_1e15_S_m2": {"(001)": 0.42, "(100)": 0.402, "(110)": 0.408, "(101)": 0.411, "(111)": 0.412}}}, "at_0_K": {"Hall_coefficient_1e-10_m3_C": {"r²SCAN": {"equal_mean_free_paths": {"field along a": -4.71, "field along c": -5.85, "mean": -5.09}, "equal_relaxation_times": {"field along a": -5.39, "field along c": -8.37, "mean": -6.39}}}, "largest_change_of_a_component_with_finer_meshes_and_sheets_in_r²SCAN": {"equal_mean_free_paths": {"1e-10_m3_C": 0.035, "percent_of_the_largest_component": 0.6}, "equal_relaxation_times": {"1e-10_m3_C": 0.016, "percent_of_the_largest_component": 0.2}}}, "copper_calculated_likewise": {"Hall_coefficient_at_295_K_1e-10_m3_C": {"with_the_phonons'_scattering": {"r²SCAN": -0.399, "PBEsol": -0.389, "RPBE": -0.477}, "equal_mean_free_paths": {"r²SCAN": -0.357, "PBEsol": -0.358, "LAK": -0.35, "HSE06": -0.375}, "equal_relaxation_times": {"r²SCAN": -0.452, "PBEsol": -0.453, "LAK": -0.444, "HSE06": -0.472}}, "transverse_magnetoresistance_at_100_T_nm_percent": {"r²SCAN": 0.027, "PBEsol": 0.027, "LAK": 0.027, "HSE06": 0.028}}, "structure_in_r²SCAN": {"conventional_cell": {"lengths_A": [6.5859, 6.5859, 11.8799], "angles_deg": [90.0, 90.0, 90.0]}, "primitive_vectors_A": [[-3.293, 3.293, 5.9399], [3.293, -3.293, 5.9399], [3.293, 3.293, -5.9399]], "fractional_sites": [["Nb", 0.0, 0.0, 0.0], ["Nb", 0.5, 0.5, 0.0], ["Nb", 0.8152, 0.3152, 0.8331], ["Nb", 0.4822, 0.9822, 0.1669], ["Nb", 0.3152, 0.4822, 0.5], ["Nb", 0.9822, 0.8152, 0.5], ["Nb", 0.0178, 0.1848, 0.5], ["Nb", 0.6848, 0.5178, 0.5], ["Nb", 0.5178, 0.0178, 0.8331], ["Nb", 0.1848, 0.6848, 0.1669], ["Si", 0.25, 0.25, 0.0], ["Si", 0.75, 0.75, 0.0], ["Si", 0.8714, 0.3714, 0.2427], ["Si", 0.1286, 0.6286, 0.7573], ["Si", 0.3714, 0.1286, 0.5], ["Si", 0.6286, 0.8714, 0.5]]}, "notes_on_the_results": {"doubts": ["In HSE06 the program warned of a possible lower state, with a gap or unpaired spins, though true metals can get that warning too. None was searched for."]}, "run_times": ["r²SCAN relaxation of the crystal, with a search for lower electronic states, in our DFT code (16 atoms): 1,592 s on 32 vCPUs (Intel Xeon).", "r²SCAN Fermi sheets at 295 K, with their orbits in a magnetic field, in our DFT code, in which at least one calculation stopped for want of memory: 104 s on 16 vCPUs (AMD EPYC).", "r²SCAN Fermi sheets at 295 K, with their orbits in a magnetic field, in our DFT code (16 atoms): 369 s on 16 vCPUs (Intel Xeon).", "r²SCAN Fermi sheets at 0 K, with their orbits in a magnetic field, in our DFT code, 2 runs (16 atoms): 117 to 344 s each on 16 vCPUs (AMD EPYC 9755, Intel Xeon).", "PBEsol Fermi sheets at 295 K, with their orbits in a magnetic field, in our DFT code, in which at least one calculation stopped for want of memory: 168 s on 16 vCPUs (Intel Xeon).", "PBEsol Fermi sheets at 295 K, with their orbits in a magnetic field, in our DFT code (16 atoms): 184 s on 16 vCPUs (Intel Xeon).", "LAK Fermi sheets at 295 K, with their orbits in a magnetic field, in our DFT code, in which at least one calculation stopped for want of memory: 339 s on 16 vCPUs (Intel Xeon).", "LAK Fermi sheets at 295 K, with their orbits in a magnetic field, in our DFT code (16 atoms): 328 s on 16 vCPUs (Intel Xeon).", "HSE06 Fermi sheets at 295 K, with their orbits in a magnetic field, in our DFT code, in which at least one calculation stopped for want of memory: 157 s on 16 vCPUs (AMD EPYC).", "HSE06 Fermi sheets at 295 K, with their orbits in a magnetic field, in our DFT code (16 atoms): 211 s on 16 vCPUs (AMD EPYC).", "r²SCAN with spin–orbit coupling Fermi sheets at 295 K, with their orbits in a magnetic field, in our DFT code, in which at least one calculation stopped for want of memory, 2 runs: 426 to 910 s each on 16 vCPUs (Intel Xeon).", "r²SCAN with spin–orbit coupling Fermi sheets at 295 K, with their orbits in a magnetic field, in our DFT code (16 atoms): 284 s on 32 vCPUs (Intel Xeon).", "r²SCAN Fermi sheets at 295 K, for the sum over their triangles, in our DFT code, in which at least one calculation stopped for want of memory: 59 s on 16 vCPUs (AMD EPYC).", "r²SCAN Fermi sheets at 295 K, for the sum over their triangles, in our DFT code (16 atoms): 49 s on 32 vCPUs (AMD EPYC).", "PBEsol Fermi sheets at 295 K, for the sum over their triangles, in our DFT code, in which at least one calculation stopped for want of memory: 119 s on 16 vCPUs (Intel Xeon).", "PBEsol Fermi sheets at 295 K, for the sum over their triangles, in our DFT code (16 atoms): 155 s on 32 vCPUs (AMD EPYC).", "LAK Fermi sheets at 295 K, for the sum over their triangles, in our DFT code, in which at least one calculation stopped for want of memory: 75 s on 16 vCPUs (AMD EPYC).", "LAK Fermi sheets at 295 K, for the sum over their triangles, in our DFT code (16 atoms): 85 s on 32 vCPUs (AMD EPYC).", "HSE06 Fermi sheets at 295 K, for the sum over their triangles, in our DFT code, in which at least one calculation stopped for want of memory: 105 s on 16 vCPUs (AMD EPYC).", "HSE06 Fermi sheets at 295 K, for the sum over their triangles, in our DFT code (16 atoms): 76 s on 32 vCPUs (AMD EPYC).", "r²SCAN with spin–orbit coupling Fermi sheets at 295 K, for the sum over their triangles, in our DFT code, in which at least one calculation stopped for want of memory: 195 s on 16 vCPUs (AMD EPYC).", "r²SCAN with spin–orbit coupling Fermi sheets at 295 K, for the sum over their triangles, in our DFT code (16 atoms): 132 s on 32 vCPUs (AMD EPYC)."]}